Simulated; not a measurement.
{"material": "amorphous SiO₂/largely crystalline HfO₂ with an oxide layer of 50% C and 50% Y", "family": "dipole layers between amorphous silica and largely crystalline hafnia", "design": {"dopant": "Y", "codopant": "C", "share": 50}, "added_cations_1e14_per_cm2": {"C": 3.63, "Y": 3.63}, "method": "Learned potentials made this structure. NEP89 quenched the two films, and PET-MAD relaxed them, and then, with every mass set to 25 u, melted the middle of the stack at 5000 K, held it at 3200 K for 4.5 ps, cooled it to 1400 K in 9 ps and then to 100 K, and relaxed it. r²SCAN at 500 eV (PAW, Γ point, dipole correction) then relaxed it for up to 12 steps, towards 0.12 eV/Å. Atoms tagged 0 stayed where the potentials put them, and those tagged 2 moved as one body. The undoped stacks' and crystalline oxides' values were calculated beforehand in the DFT code, with the same PAW files. A threshold shift is the vacuum step of a blank, which is the same stack with a layer of HfO₂, less this stack's. In trials with C alone, no chain of bonds joined the silica to the hafnia in 12 of 16 cells. The shift of such a cell is that of two separate faces with the oxide between them, and not of a bonded gate stack. About half of the carbon was free CO₂.", "check_against_measurements": "This method missed its check: for six elements, differences between mean shifts were 0.32 V off, where 0.25 was allowed and predicting no change gives 0.44. That supports a large change's direction, and not its size. The other quantities are unchecked. No measured shift was compared for C. Measured with Y alone, in other stacks: −0.14 V for 0.1 nm of its oxide, and −0.22 V for 0.7 nm (Zheng et al., IEEE Transactions on Electron Devices, 2022).", "limits": "There is no silicon channel, gate metal or fixed charge, and the layer was put at the interface by hand. The potentials have no explicit long-range electrostatics. PET-MAD's energies favour large dipoles more than r²SCAN's do, so it probably exaggerates differences between layers. The slab's free faces can set its gap. The melt's height is fixed by an assumed volume for each oxide, which the added thickness mostly repeats.", "note": "This is one small glass. Its step scatters from glass to glass by 0.6 to 1.2 V, depending on the layer, so only the mean of many is a prediction. A state's shares are as the DFT code divides it among the atoms, and another division would give other shares.", "zero_of_the_shifts": "The blank only adds HfO₂ to HfO₂, which should shift nothing, yet its vacuum step lies 0.26 ± 0.05 V from that of the stack with no layer, for an unknown cause. So the zero of these shifts is unsure by about that much, and those from the blank were mostly more negative than the measured ones.", "threshold_shift_of_all_cells_V": {"mean": -0.481, "standard_error": 0.088, "cells": 124, "mean_from_the_stack_with_no_layer": -0.215}, "r2SCAN": {"vacuum_step_hafnia_less_silica_eV": -2.353, "slab_gap_eV": 3.732, "highest_filled_state_shares": {"O": 0.96, "Si": 0.0, "Hf": 0.0, "C": 0.01, "Y": 0.02}, "lowest_empty_state_shares": {"O": 0.39, "Si": 0.0, "Hf": 0.61, "C": 0.0, "Y": 0.0}, "threshold_shift_V": 1.605, "largest_force_left_eV_per_angstrom": 0.112, "dopants": {"C": {"effective_coordination_number": 2.61, "oxygen_bond_angstrom": 1.249, "share_of_its_oxygens_on_Si": 0.09, "share_of_its_oxygens_on_Hf": 0.27}, "Y": {"effective_coordination_number": 5.03, "oxygen_bond_angstrom": 2.242, "share_of_its_oxygens_on_Si": 0.29, "share_of_its_oxygens_on_Hf": 0.48}}, "Si_O_Si_bridges": 45, "oxygens_on_one_Si": 6, "O_O_bonds": 0}, "structure_from_the_learned_potentials": {"cell_angstrom": [10.5, 10.5, 30.0], "elements": "O Si Si O Si Si O O O O O O O O Si Si O Si O O Si O Si O O O O O O O O O Si Si Si Si O Si O O O O O O O O O Si Si Si O O Si O Si Si Si O O Si O Si O O O O O O O O Si O O O O Hf O Hf Hf O O Hf O O Hf O O O O O O O O O Hf O O O O Hf Hf O Hf Hf Hf O O Hf O Hf O O Hf Hf Hf O Hf O Hf Hf O Hf O O O O O O O O O O O O Hf O O Hf O O Hf Hf O O O O C C Y O Y O O O O O Y O C O C Y O O O O", "tags": "0011110101001001111010101000011110000011100111111000010001011110000010012121122121112112222211121212122112222122222112121111111221211112222112121111111111111111111111", "positions_angstrom": [[3.792, 8.636, 7.811], [7.759, 6.128, 6.078], [9.686, 1.178, 9.659], [7.009, 9.958, 12.544], [0.167, 8.676, 9.158], [2.345, 9.369, 11.165], [2.529, 9.743, 5.882], [4.118, 5.413, 10.041], [0.84, 8.974, 7.685], [9.704, 7.356, 9.158], [9.82, 1.981, 8.213], [0.315, 0.647, 6.193], [1.278, 8.443, 10.344], [5.934, 2.507, 5.787], [5.158, 8.145, 8.552], [7.15, 0.741, 11.62], [7.833, 4.072, 12.013], [3.218, 0.968, 9.27], [0.222, 1.664, 15.405], [5.305, 6.587, 8.17], [1.506, 1.669, 11.521], [7.894, 6.068, 7.689], [5.148, 6.468, 10.811], [7.062, 10.428, 5.742], [6.542, 3.21, 9.778], [6.581, 5.103, 5.63], [7.075, 1.338, 7.94], [5.059, 8.904, 5.504], [7.426, 7.683, 5.669], [5.116, 7.991, 10.169], [3.153, 8.601, 12.343], [5.988, 0.782, 10.485], [7.386, 4.399, 10.522], [0.003, 4.905, 6.217], [1.467, 10.311, 6.967], [2.9, 5.617, 6.011], [6.392, 8.9, 7.81], [5.436, 4.038, 6.095], [3.222, 3.493, 15.312], [4.825, 6.617, 12.372], [8.398, 1.224, 10.674], [0.161, 3.307, 6.064], [8.515, 2.015, 5.891], [6.582, 5.793, 10.595], [1.57, 0.086, 11.897], [0.262, 1.954, 10.555], [2.782, 1.989, 10.498], [7.749, 3.177, 13.338], [6.08, 1.74, 9.176], [7.073, 1.446, 6.321], [10.377, 5.223, 7.816], [4.625, 1.343, 8.519], [3.629, 8.592, 6.175], [8.771, 4.798, 9.785], [6.535, 8.962, 6.171], [9.963, 1.967, 6.593], [4.356, 5.309, 8.435], [1.304, 2.44, 12.926], [9.2, 5.596, 5.496], [0.204, 2.709, 14.133], [3.316, 10.039, 10.046], [3.834, 7.487, 13.304], [9.893, 10.076, 9.462], [1.372, 5.433, 5.543], [4.016, 4.548, 5.424], [2.956, 5.472, 7.636], [5.168, 4.098, 7.71], [2.117, 0.875, 8.04], [9.189, 2.469, 13.565], [3.246, 7.139, 5.603], [9.157, 5.873, 8.669], [6.812, 1.877, 12.848], [4.326, 7.444, 24.576], [4.782, 8.308, 14.542], [0.828, 10.258, 24.531], [6.129, 0.118, 20.415], [6.172, 1.484, 18.877], [0.828, 3.638, 23.041], [4.328, 8.89, 23.054], [7.992, 1.147, 20.567], [6.08, 5.053, 22.56], [7.843, 2.596, 19.097], [2.868, 6.592, 14.145], [7.732, 6.566, 17.546], [4.327, 3.637, 23.043], [7.775, 9.159, 20.939], [8.106, 2.775, 17.04], [6.08, 10.303, 22.57], [0.827, 5.004, 24.516], [7.825, 10.257, 24.531], [7.83, 5.004, 24.516], [2.578, 5.052, 22.56], [7.811, 3.836, 20.916], [4.335, 1.208, 20.64], [2.606, 0.141, 20.432], [7.825, 2.2, 24.572], [0.571, 6.349, 20.119], [7.825, 7.444, 24.575], [6.173, 9.28, 18.824], [6.076, 6.3, 24.146], [0.814, 2.542, 19.278], [4.325, 2.198, 24.574], [0.828, 8.891, 23.057], [7.636, 7.8, 19.013], [9.156, 1.206, 16.507], [2.578, 2.523, 22.759], [9.578, 7.777, 22.765], [7.827, 8.891, 23.055], [9.576, 10.304, 22.575], [6.219, 5.199, 20.452], [6.076, 7.777, 22.763], [2.577, 10.304, 22.572], [9.577, 6.298, 24.146], [9.576, 1.056, 24.155], [2.577, 6.299, 24.146], [0.838, 3.864, 20.952], [9.568, 5.109, 20.494], [0.827, 2.2, 24.571], [1.019, 8.046, 18.992], [6.077, 1.052, 24.153], [6.391, 4.116, 18.787], [4.353, 8.263, 18.946], [9.643, 3.798, 19.001], [7.78, 0.152, 15.688], [2.933, 6.888, 19.435], [4.322, 4.284, 20.724], [9.51, 8.722, 19.088], [9.576, 2.525, 22.761], [4.331, 10.256, 24.528], [5.663, 6.83, 19.507], [4.328, 5.003, 24.517], [4.344, 9.16, 20.816], [8.012, 6.368, 20.422], [0.894, 9.118, 20.851], [2.42, 5.227, 20.372], [9.578, 5.052, 22.559], [6.075, 2.524, 22.76], [7.826, 3.639, 23.042], [2.578, 7.778, 22.764], [0.474, 8.781, 16.992], [9.547, 10.31, 20.431], [2.577, 1.054, 24.154], [2.593, 9.351, 18.825], [0.827, 7.444, 24.575], [4.66, 1.774, 15.125], [0.73, 1.148, 20.703], [4.881, 7.599, 15.738], [4.249, 2.851, 15.674], [6.827, 4.747, 16.543], [9.008, 7.235, 12.476], [4.321, 2.715, 18.9], [2.457, 1.478, 18.831], [4.924, 3.323, 16.725], [0.386, 5.9, 12.225], [4.488, 8.228, 16.771], [9.697, 1.143, 18.536], [1.852, 5.345, 15.458], [2.284, 4.026, 18.826], [0.631, 7.645, 16.424], [0.382, 7.29, 15.273], [9.946, 6.566, 12.357], [6.154, 0.196, 14.391], [0.352, 4.187, 14.693], [7.162, 3.941, 14.59], [5.336, 6.446, 15.723], [1.187, 6.726, 17.274]]}, "structure_after_r2SCAN": {"cell_angstrom": [10.5, 10.5, 30.0], "elements": "O Si Si O Si Si O O O O O O O O Si Si O Si O O Si O Si O O O O O O O O O Si Si Si Si O Si O O O O O O O O O Si Si Si O O Si O Si Si Si O O Si O Si O O O O O O O O Si O O O O Hf O Hf Hf O O Hf O O Hf O O O O O O O O O Hf O O O O Hf Hf O Hf Hf Hf O O Hf O Hf O O Hf Hf Hf O Hf O Hf Hf O Hf O O O O O O O O O O O O Hf O O Hf O O Hf Hf O O O O C C Y O Y O O O O O Y O C O C Y O O O O", "tags": "0011110101001001111010101000011110000011100111111000010001011110000010012121122121112112222211121212122112222122222112121111111221211112222112121111111111111111111111", "positions_angstrom": [[3.792, 8.636, 7.811], [7.759, 6.128, 6.078], [9.718, 1.151, 9.63], [7.121, 9.8, 12.402], [0.181, 8.651, 9.152], [2.374, 9.334, 11.126], [2.529, 9.743, 5.882], [4.15, 5.386, 10.04], [0.84, 8.974, 7.685], [9.702, 7.349, 9.168], [9.82, 1.981, 8.213], [0.315, 0.647, 6.193], [1.301, 8.404, 10.327], [5.934, 2.507, 5.787], [5.158, 8.145, 8.552], [7.203, 0.618, 11.524], [7.969, 3.911, 11.919], [3.231, 0.945, 9.244], [0.453, 1.429, 15.218], [5.305, 6.587, 8.17], [1.565, 1.636, 11.465], [7.894, 6.068, 7.689], [5.213, 6.425, 10.77], [7.062, 10.428, 5.742], [6.529, 3.176, 9.777], [6.581, 5.103, 5.63], [7.075, 1.338, 7.94], [5.059, 8.904, 5.504], [7.426, 7.683, 5.669], [5.167, 7.965, 10.168], [3.205, 8.55, 12.278], [6.011, 0.702, 10.434], [7.43, 4.336, 10.485], [0.003, 4.905, 6.217], [1.467, 10.311, 6.967], [2.9, 5.617, 6.011], [6.392, 8.9, 7.81], [5.436, 4.038, 6.095], [3.432, 3.335, 15.017], [4.885, 6.536, 12.328], [8.418, 1.195, 10.61], [0.161, 3.307, 6.064], [8.515, 2.015, 5.891], [6.643, 5.735, 10.595], [1.628, 0.06, 11.872], [0.297, 1.904, 10.536], [2.828, 1.972, 10.463], [7.844, 3.004, 13.222], [6.08, 1.715, 9.168], [7.073, 1.446, 6.321], [10.377, 5.223, 7.816], [4.625, 1.343, 8.519], [3.629, 8.592, 6.175], [8.8, 4.755, 9.745], [6.535, 8.962, 6.171], [9.963, 1.967, 6.593], [4.356, 5.309, 8.435], [1.396, 2.451, 12.84], [9.2, 5.596, 5.496], [0.311, 2.578, 14.057], [3.337, 10.01, 10.009], [3.921, 7.453, 13.219], [9.921, 10.051, 9.462], [1.372, 5.433, 5.543], [4.016, 4.548, 5.424], [2.956, 5.472, 7.636], [5.168, 4.098, 7.71], [2.117, 0.875, 8.04], [9.275, 2.297, 13.547], [3.246, 7.139, 5.603], [9.157, 5.873, 8.669], [6.899, 1.714, 12.778], [4.609, 7.308, 24.246], [4.975, 8.268, 14.353], [1.111, 10.122, 24.201], [6.405, -0.016, 20.1], [6.441, 1.344, 18.565], [1.111, 3.502, 22.711], [4.611, 8.754, 22.724], [8.259, 1.011, 20.269], [6.363, 4.917, 22.23], [8.109, 2.449, 18.785], [3.013, 6.6, 14.16], [8.032, 6.463, 17.239], [4.61, 3.501, 22.714], [8.054, 9.022, 20.622], [8.337, 2.578, 16.748], [6.363, 10.167, 22.24], [1.11, 4.868, 24.186], [8.108, 10.122, 24.201], [8.113, 4.869, 24.186], [2.861, 4.916, 22.23], [8.1, 3.699, 20.598], [4.606, 1.067, 20.323], [2.871, 0.01, 20.112], [8.108, 2.064, 24.242], [0.856, 6.205, 19.808], [8.108, 7.309, 24.245], [6.444, 9.153, 18.528], [6.36, 6.164, 23.816], [1.08, 2.392, 18.929], [4.608, 2.062, 24.244], [1.111, 8.756, 22.727], [7.915, 7.677, 18.699], [9.343, 0.978, 16.242], [2.861, 2.387, 22.429], [9.861, 7.641, 22.435], [8.11, 8.755, 22.725], [9.859, 10.168, 22.245], [6.507, 5.067, 20.134], [6.36, 7.641, 22.434], [2.86, 10.168, 22.242], [9.86, 6.162, 23.816], [9.859, 0.92, 23.826], [2.86, 6.164, 23.816], [1.12, 3.71, 20.614], [9.854, 4.965, 20.161], [1.11, 2.064, 24.241], [1.296, 7.901, 18.674], [6.36, 0.916, 23.823], [6.666, 3.975, 18.488], [4.628, 8.122, 18.677], [9.915, 3.657, 18.665], [7.946, -0.12, 15.525], [3.214, 6.737, 19.11], [4.598, 4.146, 20.393], [9.791, 8.586, 18.786], [9.859, 2.389, 22.431], [4.614, 10.12, 24.198], [5.946, 6.692, 19.197], [4.611, 4.868, 24.187], [4.621, 9.025, 20.524], [8.302, 6.22, 20.083], [1.171, 8.986, 20.536], [2.693, 5.072, 20.027], [9.861, 4.916, 22.229], [6.358, 2.388, 22.43], [8.109, 3.503, 22.712], [2.861, 7.642, 22.434], [0.73, 8.6, 16.68], [9.819, 10.178, 20.106], [2.86, 0.919, 23.824], [2.863, 9.211, 18.525], [1.11, 7.308, 24.245], [4.867, 1.606, 14.982], [1.001, 1.02, 20.375], [5.138, 7.525, 15.517], [4.456, 2.722, 15.436], [7.058, 4.677, 16.3], [9.245, 6.967, 12.4], [4.597, 2.575, 18.583], [2.734, 1.341, 18.517], [5.11, 3.269, 16.462], [0.691, 5.722, 12.152], [4.757, 8.136, 16.56], [9.938, 0.974, 18.251], [2.041, 5.135, 15.279], [2.536, 3.897, 18.47], [0.806, 7.438, 16.145], [0.458, 7.043, 15.04], [10.217, 6.346, 12.283], [6.286, -0.043, 14.274], [0.406, 4.017, 14.722], [7.233, 3.82, 14.417], [5.622, 6.394, 15.464], [1.398, 6.534, 17.005]]}, "run_times": ["melt and quench of 2 cells with the learned potential PET-MAD, 64 runs (166 atoms): 2,106 to 6,745 s each on 4 vCPUs (AMD EPYC, Intel Xeon).", "r²SCAN relaxation, 125 runs (166 atoms): 161 to 999 s each on 16 vCPUs (AMD EPYC, Intel Xeon).", "HSE06 single point, 4 runs (166 atoms): 435 to 1,223 s each on 16 vCPUs (AMD EPYC, Intel Xeon)."]}